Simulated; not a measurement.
{"formula": "HfGe2O6", "space_group": "C2/c", "property": "phonon spectrum", "method": {"name": "harmonic phonons by finite displacements in r²SCAN", "program": "The DFT code for the forces and phonopy 4.13 for the interpolation, with our own scripts for the force constants and sums", "known_error": "In our tests of r²SCAN on insulators without moments, the highest optical frequency at Γ, without any longitudinal shift, was typically 1.3% from the measured one (91 crystals) and the entropy at 298 K 1.2% (62), with nine in ten within about 6 and 4%, but one soft polar mode was 30% too low."}, "notes": ["The force constants are from frozen waves at 6 distinct wavevectors, on a superlattice that is at least 11 Å across.", "The LO–TO splitting is from Born charges and ε∞ found by perturbation theory with r²SCAN.", "The optical frequencies at Γ are without the shift of the longitudinal modes.", "The sums over the modes are given whether or not the crystal survives to each temperature, and leave out anharmonicity and thermal expansion.", "An instability between the calculated wavevectors could be missed, as could a weak one to a uniform strain.", "The Debye temperature is that of a Debye spectrum with the same mean frequency, and can lie far from the usual one, which rests on the sound waves.", "The dispersion's lines are in the reciprocal axes of the conventional cell, and run from Γ up to the wave that doubles the primitive cell. A point with * is interpolated, which is least sure for the lowest branches, and can make a real mode imaginary. At ζ = 0 the longitudinal modes have their shift for that direction.", "Wavevectors q are in the reciprocal axes of the conventional cell.", "The values leave out spin–orbit coupling.", "The remaining notes are on the crystal's structure and ground state.", "The gap in r²SCAN is typically 20 to 30% too narrow, by our tests."], "caution": "Some of these results are doubtful; see the notes after them.", "structure": {"cell": {"a": 10.187, "b": 9.296, "c": 5.649, "beta": 109.46}, "sites": [["Hf", "4e", 0, 0.107, 0.25], ["Ge", "8f", 0.2012, 0.417, 0.2505], ["O", "8f", 0.1147, 0.0627, 0.6298], ["O", "8f", 0.134, 0.4913, 0.953], ["O", "8f", 0.1456, 0.2405, 0.2303]], "relaxed_in": "r²SCAN", "starting_structure": "a calculated one from the Alexandria database"}, "values": {"has_imaginary_modes": null, "highest_frequency_cm-1": 996, "optical_frequencies_at_gamma_cm-1": [57, 62, 83, 104, 107, 124, 130, 141, 153, 153, 167, 197, 208, 208, 226, 229, 248, 261, 261, 286, 291, 291, 309, 311, 315, 342, 345, 381, 391, 392, 421, 468, 484, 487, 497, 528, 530, 532, 539, 672, 682, 728, 761, 823, 872, 879, 880, 884, 922, 977, 980], "highest_longitudinal_frequency_at_gamma_cm-1": 996, "frequencies_at_zone_boundary_cm-1": {"q = (1, 0, 0)": [12, 40, 76, 83, 83, 87, 109, 110, 111, 154, 154, 158, 174, 176, 207, 208, 229, 237, 246, 255, 256, 275, 280, 282, 285, 299, 316, 320, 336, 342, 375, 376, 400, 446, 455, 483, 485, 496, 527, 532, 547, 564, 680, 706, 728, 818, 822, 877, 879, 884, 884, 976, 979, 985], "q = (1/2, 1/2, 1/2)": [24, 66, 69, 91, 91, 110, 123, 128, 141, 146, 166, 169, 170, 190, 199, 203, 214, 220, 222, 245, 248, 266, 275, 293, 295, 313, 321, 322, 331, 352, 378, 398, 406, 424, 478, 488, 498, 502, 509, 533, 537, 544, 677, 684, 747, 759, 832, 832, 892, 897, 960, 962, 972, 979], "q = (1/2, 1/2, 0)": [47, 51, 53, 70, 79, 92, 97, 110, 123, 128, 132, 146, 176, 187, 194, 221, 222, 224, 234, 249, 260, 264, 281, 288, 290, 310, 315, 315, 336, 346, 384, 389, 410, 426, 462, 481, 490, 505, 528, 531, 531, 566, 681, 729, 729, 768, 823, 872, 880, 884, 922, 957, 980, 982], "q = (1, 0, 1/2)": [62, 62, 97, 97, 103, 103, 120, 120, 157, 157, 173, 173, 186, 186, 204, 204, 220, 220, 224, 224, 256, 256, 292, 292, 309, 309, 317, 317, 340, 340, 380, 380, 424, 424, 472, 472, 496, 496, 523, 523, 542, 542, 687, 687, 757, 757, 831, 831, 898, 898, 967, 967, 972, 972], "q = (0, 0, 1/2)": [65, 65, 76, 76, 96, 96, 118, 118, 129, 129, 166, 166, 180, 180, 196, 196, 212, 212, 237, 237, 255, 255, 277, 277, 300, 300, 335, 335, 350, 350, 380, 380, 413, 413, 490, 490, 495, 495, 527, 527, 537, 537, 683, 683, 746, 746, 832, 832, 892, 892, 958, 958, 976, 976]}, "dispersion_cm-1": {"(ζ, 0, 0)": {"ζ = 0": [0, 0, 0, 58, 62, 83, 104, 107, 124, 130, 143, 153, 153, 173, 197, 208, 226, 229, 238, 248, 261, 261, 286, 291, 291, 311, 315, 317, 342, 345, 386, 391, 392, 421, 472, 487, 497, 515, 528, 530, 532, 539, 682, 728, 761, 788, 823, 878, 879, 884, 913, 922, 977, 980], "ζ = 1/2*": [37, 48, 55, 66, 68, 85, 100, 108, 131, 134, 134, 155, 166, 183, 195, 214, 223, 237, 246, 255, 255, 260, 280, 283, 293, 309, 315, 323, 338, 341, 385, 386, 393, 433, 462, 486, 490, 506, 528, 531, 540, 551, 680, 729, 731, 805, 820, 878, 882, 884, 890, 958, 976, 983], "ζ = 1": [12, 40, 76, 83, 83, 87, 109, 110, 111, 154, 154, 158, 174, 176, 207, 208, 229, 237, 246, 255, 256, 275, 280, 282, 285, 299, 316, 320, 336, 342, 375, 376, 400, 446, 455, 483, 485, 496, 527, 532, 547, 564, 680, 706, 728, 818, 822, 877, 879, 884, 884, 976, 979, 985]}, "(0, ζ, 0)": {"ζ = 0": [0, 0, 0, 57, 62, 83, 104, 107, 124, 137, 141, 153, 153, 167, 199, 208, 208, 229, 229, 248, 261, 262, 286, 291, 291, 309, 315, 320, 345, 374, 381, 392, 400, 421, 468, 484, 487, 497, 528, 530, 532, 602, 672, 682, 728, 761, 823, 872, 880, 884, 922, 967, 980, 996], "ζ = 1/2*": [11, 59, 66, 78, 82, 87, 98, 105, 119, 124, 145, 160, 169, 171, 208, 208, 217, 222, 237, 252, 260, 262, 285, 285, 295, 306, 312, 315, 337, 353, 382, 393, 401, 430, 460, 486, 488, 495, 529, 530, 537, 588, 682, 686, 728, 782, 825, 873, 881, 884, 905, 970, 978, 992], "ζ = 1": [12, 40, 76, 83, 83, 87, 109, 110, 111, 154, 154, 158, 174, 176, 207, 208, 229, 237, 246, 255, 256, 275, 280, 282, 285, 299, 316, 320, 336, 342, 375, 376, 400, 446, 455, 483, 485, 496, 527, 532, 547, 564, 680, 706, 728, 818, 822, 877, 879, 884, 884, 976, 979, 985]}, "(0, 0, ζ)": {"ζ = 0": [0, 0, 0, 58, 62, 83, 104, 107, 124, 130, 142, 153, 153, 167, 197, 208, 211, 226, 229, 248, 261, 273, 286, 291, 291, 311, 315, 323, 342, 345, 391, 392, 421, 422, 484, 487, 497, 519, 528, 530, 532, 539, 682, 693, 728, 761, 823, 873, 879, 884, 922, 961, 977, 980], "ζ = 1/4*": [36, 42, 58, 76, 93, 103, 114, 120, 130, 136, 140, 140, 157, 181, 188, 198, 217, 220, 229, 249, 257, 266, 280, 284, 294, 313, 320, 329, 333, 358, 387, 389, 412, 421, 477, 490, 494, 518, 526, 529, 531, 540, 682, 688, 733, 758, 825, 848, 882, 908, 922, 969, 975, 977], "ζ = 1/2": [65, 65, 76, 76, 96, 96, 118, 118, 129, 129, 166, 166, 180, 180, 196, 196, 212, 212, 237, 237, 255, 255, 277, 277, 300, 300, 335, 335, 350, 350, 380, 380, 413, 413, 490, 490, 495, 495, 527, 527, 537, 537, 683, 683, 746, 746, 832, 832, 892, 892, 958, 958, 976, 976]}}, "density_of_states": {"bin_width_cm-1": 50, "percent_of_modes": [2, 8, 10, 8, 9, 9, 9, 5, 3, 6, 8, 1, 0, 3, 2, 2, 3, 4, 2, 6]}, "mean_frequency_cm-1": 404, "mean_frequency_by_element_cm-1": {"Hf": 164, "Ge": 305, "O": 478}, "debye_temperature_of_the_mean_frequency_K": 776, "widest_gap_cm-1": 70, "branch_groups": [{"branches": 34, "range_cm-1": [0, 446], "kinetic_energy_percent": {"O": 56, "Ge": 27, "Hf": 17}}, {"branches": 8, "range_cm-1": [455, 602], "kinetic_energy_percent": {"O": 76, "Ge": 22}}, {"branches": 12, "range_cm-1": [672, 996], "kinetic_energy_percent": {"O": 91}}], "zero_point_energy_meV_per_atom": 75.2, "vibrational_free_energy_meV_per_atom": {"50 K": 75, "100 K": 73, "200 K": 63, "298 K": 47, "600 K": -39, "1000 K": -206}, "vibrational_entropy_J_per_K_mol_atoms": {"50 K": 1.7, "100 K": 5.5, "200 K": 13.1, "298 K": 19.6, "600 K": 33.9, "1000 K": 45.8}, "isochoric_heat_capacity_J_per_K_mol_atoms": {"50 K": 3.3, "100 K": 7.9, "200 K": 14.3, "298 K": 18.0, "600 K": 22.5, "1000 K": 24.0}, "isochoric_specific_heat_at_298_K_J_per_g_K": 0.385, "mean_on_site_force_constant_N_per_m": {"Hf": 423, "Ge": 598, "O": 289}, "rms_displacement_along_one_axis_at_298_K_Å": null, "rms_displacement_along_one_axis_at_0_K_Å": null, "rms_displacement_by_axis_at_298_K_Å": null}, "ground_state": {"method": "r²SCAN", "program": "dft", "energy_above_hull_meV_per_atom": 63, "magnetic_order": "none"}, "notes_on_the_results": {"notes": ["The mode of 12 cm⁻¹ at the zone-boundary point q = (1, 0, 0) is within the calculation's noise of zero, and so might be imaginary.", "The zone's boundary is listed only where a wave doubles the cell. The softest mode there has 56% of its kinetic energy on O, 26% on Hf and 18% on Ge. O moves furthest.", "A mode at Γ or on the zone's boundary is too soft, beside the calculation's noise, to be sure of its frequency or that it's real, so the displacements are unsettled and may be far off, and the sums at 50 to 200 K are less sure than the rest."]}, "run_times": {"this_property": ["r²SCAN single point, 29 runs (18 atoms, 4×4×4 k-mesh): 22 to 43 s each on 4 vCPUs (AMD EPYC), summing to 16 min.", "r²SCAN single point, 96 runs (36 atoms, 32 k-points): 14 to 40 s each on 16 vCPUs, summing to 36 min.", "r²SCAN DFPT permittivity and Born charges with their ground state (18 atoms, 36 k-points, further k-points of its own for the field's response): 19 s on 16 vCPUs (AMD EPYC).", "phonopy, phonon spectrum and thermal properties from given force constants (18 atoms): 5 s on 4 vCPUs (AMD EPYC).", "phonopy, phonon density of states from given force constants (18 atoms): 3 s on 4 vCPUs (AMD EPYC).", "phonopy, phonon dispersion from given force constants (18 atoms): 2 s on 4 vCPUs (AMD EPYC).", "Together these used 11 vCPU-hours."]}}